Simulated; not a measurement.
{"formula": "CuIn0.633Sc0.367O2", "space_group": "R-3m", "property": "random alloy", "of": {"alloy": "CuIn1-xScxO2", "x": 0.367}, "method": {"name": "r²SCAN on a special quasirandom cell of 120 atoms, at 0 K and without the entropy of mixing; the gap is HSE06's without spin–orbit coupling, self-consistent on one k-point, plus what a dense mesh adds in the end members, and with degenerate band edges averaged", "program": "The DFT code, and icet 4.0 for the arrangement", "known_error": "In our tests on 80 compounds of Cu or Ag, HSE06 missed the measured gap by 0.35 eV on average, and was usually too narrow; in 15 alloys, mostly of tetrahedral semiconductors, its bowing was 0.2 eV off on average."}, "notes": ["The distances are means over each shared site's 6 nearest atoms.", "r²SCAN binds monovalent Cu in oxides too weakly against divalent Cu and the metal, by about 0.1 eV for each Cu atom in our test against measurement. So it makes Cu₂O unstable against CuO and Cu, though the real one is stable.", "Coordinates of k are in the reciprocal axes of the conventional cell."], "values": {"band_gap_eV": 2.39, "band_gap_with_spin_orbit_eV": 2.38, "gap_type": "indirect", "valence_top_at": "near k = (0.28, 0.37, 0.87)", "conduction_bottom_at": "Γ", "least_direct_gap_at_the_points_calculated_eV": 4.25, "bowing_at_this_x_eV": 0.81, "end_members_gaps_in_this_structure_eV": {"CuInO2": 1.69, "CuScO2": 3.6}, "mixing_energy_meV_per_atom": 13.9, "interaction_parameter_eV_per_shared_site": 0.239, "formation_energy_eV_per_atom": -1.778, "density_g_per_cm3": 5.75, "volume_Å3_per_atom": 13.35, "volume_above_vegards_law_percent": 0.2, "mean_nearest_neighbour_distances_Å": {"In–O": 2.18, "Sc–O": 2.13}}, "structure": {"cell": {"a": 3.277, "c": 17.222}, "sites": [["Cu", "3a", 0, 0, 0], [{"In": 0.633, "Sc": 0.367}, "3b", 0, 0, 0.5], ["O", "6c", 0, 0, 0.106]], "relaxed_in": "r²SCAN", "starting_structure": "one between the relaxed CuInO2 and CuScO2, both begun in the structure of CuInO2, which is a measured one from the Crystallography Open Database"}, "ground_state": {"method": "r²SCAN", "program": "dft", "energy_above_hull_meV_per_atom": 31}, "notes_on_the_results": {"notes": ["The bowing is of the gap from near k = (0.28, 0.37, 0.87) to Γ, which is 1.69 eV in CuInO2 and 4.10 in CuScO2.", "Among measured and predicted phases the hull is of In2O3 (Ia-3), CuO (C2/c), Sc2O3 (Ia-3) and Cu, and lies 17 meV per atom below the end members in this structure, from which the mixing energy is taken.", "The structure is the supercell's average, in CuInO2's symmetry, and the atoms lie up to 0.07 Å from its sites. A learned potential took the relaxation's first steps, and DFT finished it.", "The formation energy is relative to fcc Cu, hcp Sc (ferromagnetic in r²SCAN, unlike the real metal; the moments lower that metal by about 40 meV per Sc atom), tetragonal In and O₂ molecules."]}, "run_times": {"this_property": ["r²SCAN single point, 4 runs: from 3 s (4 atoms, 256 k-points, light settings) to 5 s (8 atoms, 128 k-points, spin-polarised, light settings) on 4 vCPUs, summing to 16 s.", "r²SCAN relaxation (4 atoms, 432 k-points, 5 steps): 4 s on 4 vCPUs (AMD EPYC 9R45).", "r²SCAN single point with band energies, 2 runs (4 atoms, 500 k-points): 6 s (bands at 27 k-points) and 9 s (bands at 214 k-points) on 4 vCPUs (Intel Xeon).", "The learned potential PET-MAD, first guess at the structure, which DFT may not use (4 atoms): 12 s on 4 vCPUs (AMD EPYC).", "r²SCAN single point, 5 runs (4 atoms): from 7 s (196 k-points, spin-polarised) to 17 s (240 k-points) on 4 vCPUs, summing to 55 s.", "r²SCAN relaxation, 3 runs (4 atoms): from 6 s (108 k-points, 2 steps) to 16 s (196 k-points, 4 steps) on 4 vCPUs (Intel Xeon), summing to 29 s.", "r²SCAN relaxation (120 atoms, 2×2×2 k-mesh, 4 steps): 1.7 min on 16 vCPUs (Intel Xeon).", "r²SCAN single point with band energies, 5 runs (4 atoms): from 6 s (196 k-points, bands at 150 k-points) to 11 s (196 k-points, bands at 31 k-points) on 4 vCPUs (Intel Xeon), summing to 36 s.", "r²SCAN single point with band energies (120 atoms, 1 k-point, bands at 19 k-points): 2.2 min on 16 vCPUs (Intel Xeon).", "The learned potential PET-MAD, relaxations of the shaken end members, with the choice of their supercell (120 atoms): 72 s on 4 vCPUs (AMD EPYC).", "HSE06 single point with band energies, 4 runs (4 atoms, bands at 6 k-points): from 5 s (196 k-points) to 15 s (30 k-points) on 16 vCPUs, summing to 37 s.", "icet and the learned potential PET-MAD, search for a special quasirandom structure, and its relaxation to start DFT from (120 atoms): 60 s on 4 vCPUs (AMD EPYC).", "r²SCAN+SOC single point with band energies, 2 runs (4 atoms, 30 k-points, bands at 6 k-points): 17 to 19 s each on 4 vCPUs (Intel Xeon).", "HSE06 single point with unfolded bands (120 atoms, 1 k-point, bands at 5 k-points): 78 min on 16 vCPUs (AMD EPYC).", "Together these used 22 vCPU-hours.", "Its runs, timed or not, include those on its pure end members."]}}